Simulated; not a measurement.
{"formula": "YRe2", "space_group": "P6_3/mmc", "property": "orbital make-up of the electronic states", "method": {"name": "r²SCAN, with Löwdin's projections of the states", "program": "our DFT code", "known_error": "In our tests on 61 crystals, our DFT code and VASP agreed within 0.05 eV on a centre and 1 point on a share nine times in ten, but another choice of orbitals often changes a share by 10 to 60% of itself, and typically moves a centre by 0.1 eV, or by 0.3 for an early metal's d and 0.7 for a metal's p."}, "notes": ["Our DFT code projects the states on free atoms' orbitals, made orthogonal by Löwdin's method, and our own script averages over energy, so counts and shares are approximate.", "A shell's centre is the mean energy of the middle 80% of its filled states, over all its element's atoms, and its marks are the means around their 10% and 90% points. Its count includes its share of the bonds, so a formally empty shell has one too.", "Energies are from the Fermi level, and states are counted down to −12 eV, or −17 for Y 4d. A shell may have gaps between its marks, so its centre is a mean and needn't be a level. Weight in a distant band can pull a mark far out, and the centre too.", "Densities of states are of both spins, and are converged to about 5%, except beside narrow peaks and in dips. Those at the Fermi level are averaged over about 0.1 eV, so beside a steep edge they take in its tail.", "The rest of the states lies in shells that aren't named, such as most elements' outer s, or in no orbital, as between the atoms. Most metals' empty p shells aren't projected on, so their neighbours' counts and shares take in part of that weight.", "The d shell of Y is wide enough to take in part of the neighbours' states, so its weight in the filled states and at the Fermi level can be too high.", "These states are calculated without spin–orbit coupling, which would split Re 5d."], "values": {"filled_shells": {"Y 4d": {"electrons_per_atom": 2.2, "centre_eV": -2.29, "lower_mark_eV": -4.8, "upper_mark_eV": -0.6}, "Re 5d": {"electrons_per_atom": 5.9, "centre_eV": -2.73, "lower_mark_eV": -4.7, "upper_mark_eV": -0.9}}, "states_at_the_fermi_level_per_eV_per_atom": 0.71, "mean_states_per_eV_per_atom_in_ranges_from_the_fermi_level": {"−1.5 to 0 eV": 0.83, "−0.3 to 0 eV": 0.49, "0 to 0.3 eV": 0.85, "0 to 1.5 eV": 0.86}, "shares_at_the_fermi_level_percent": {"Re 5d": 71, "Y 4d": 17, "the rest": 11}, "states_at_the_fermi_level_per_eV_per_atom_of_its_element": {"Y 4d": 0.36, "Re 5d": 0.76}}, "structure": {"cell": {"a": 5.402, "c": 8.816}, "sites": [["Y", "4f", "1/3", "2/3", 0.0619], ["Re", "2a", 0, 0, 0], ["Re", "6h", 0.8293, 0.6586, 0.25]], "relaxed_in": "r²SCAN", "starting_structure": "a calculated one from the Materials Project"}, "ground_state": {"method": "r²SCAN", "program": "our DFT code", "energy_above_hull_meV_per_atom": 0, "magnetic_order": "none"}, "notes_on_the_results": {"notes": ["Within 1.5 eV of the Fermi level the density of states, per eV and atom and averaged over about 0.1 eV, is highest (1.16) at the lower end of that range. Within 1.5 eV of the Fermi level it is lowest (0.42) at −0.25 eV."]}, "run_times": {"this_property": ["Our DFT code, r²SCAN single point with density of states (12 atoms, 256 k-points, 1,568-point k-mesh for the density of states): 18 s on 16 vCPUs (AMD EPYC)."]}}